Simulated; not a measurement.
{"title": "H• breaking the Si–Si back bond of (*O)(*Si)(*SiH)SiH, on Si(100)-(2×1), with one H on each dimer atom", "sort": "a radical's attack on a back bond", "process": "chemical etching, by neutral molecules or atoms in a vacuum, with no ions, light or solvent", "equation": "(*O)(*Si)(*SiH)SiH + H(g) → (*O)(*SiH)SiH₂ + *Si•", "notation": "A star marks an atom that is bound to the rest of the solid, a dot a dangling bond, and (g) one molecule or atom in the gas.", "surface": "Si(100)-(2×1), with one H on each dimer atom. An O atom was put into one of the reacting atom's bonds to the solid.", "molecules": ["H, hydrogen atom"], "series": [{"series": "A radical breaks one of a surface atom's bonds (the etchant: H; the surface: Si(100)-(2×1), with one H on each dimer atom; the site: 1; the atom's end groups: H; the atom's bonds to the solid: 3; the atom that the radical attacks: the reacting one; the O atoms in its back bonds: 1; the kind of bond: one to the solid)", "what_changes": "the bond", "here": "to *Si (a back bond)"}, {"series": "A radical breaks one of a surface atom's bonds (the etchant: H; the surface: Si(100)-(2×1), with one H on each dimer atom; the site: 1; the bond: to *Si (a back bond); the atom's end groups: H; the atom's bonds to the solid: 3; the atom that the radical attacks: the reacting one)", "what_changes": "the O atoms in its back bonds", "here": "1"}], "method": {"slab": "The slab was cut from the bulk crystal, with 7 atomic layers and an H-capped back. The lowest 2 layers and their H are held. For this record DFT relaxed all but the 32 held atoms of the slab's 81 (Si₅₆H₂₄O), in a periodic cell of 10.87 by 10.87 Å at 90° (1.18 nm²) that is 22.5 Å high. The cell's sides and the held atoms' places were set beforehand, with our DFT code, another plane-wave PAW code.", "dft": "Plane-wave PAW DFT in VASP 6.6.1, with a cutoff of 500 eV, a 2×2 mesh of k-points shifted from Γ by 0.5 and 0.5 of a step, Gaussian smearing of 0.01 eV and a dipole correction. Each gas is one molecule in a box, at the same cutoff. The PAW datasets are VASP's H_GW, O_GW_new and Si, whose projectors are applied in real space on slabs. Structures were converged on r²SCAN+rVV10's own forces, to 0.03 eV/Å unless a doubt says otherwise, by our optimiser, in which a learned potential only chooses the next point. Each energy is then a single point from a fresh start, with its total moment held at a whole number. Where a closed shell on a slab had orbitals that polarise easily, or a narrow gap, a start with opposed moments was tried too, and a triplet if that won, if the gap was narrow or, in r²SCAN+rVV10, if one atom had filled and empty levels close together. A molecule with a small gap was tried at other total moments. Other methods began from r²SCAN+rVV10's moments, and on a slab kept an open shell's total. The lowest state is given, and that search can miss a lower one. The values in HSE06-D3(BJ), rev-vdW-DF2 and RPBE are such single points on r²SCAN+rVV10's structures, and not those methods' own minima or saddles. RPBE has no dispersion term, so can put a state that dispersion binds, as it does a large adsorbed molecule, far too high. Short launches in RPBE start each run, seed its spins, and print the charges of r²SCAN+rVV10's orbitals, which they then hold still. Their energies and forces, of which VASP can warn, aren't used. HSE06's exact exchange is on VASP's coarser grid (PRECFOCK = Fast), which by an estimate puts about 1% of such cases off by 0.02 to 0.05 eV, or over 10% of a small value.", "search": "Paths were searched with the potential PET-MAD (PET-MAD-S 1.6, learned from r²SCAN without spin), with D3(BJ) added. From 1 choice of reacting atoms it relaxed 80 poses with the bonds half made, tried to climb from 4 of them to saddles, and drove the bonds from 26 other starts, and found 0 paths. A path, or another reaction altogether, may exist. Beside those counts, a second search from 24 new starts, with another learned potential, offered DFT no further path. Paths that begin after some other reaction were refused. That was so for 3 of the first search's tries, so another reaction may come first. Products with no other broken bond were also sought from every side of the bond. In a further try DFT led the etchant to the bond along 5 open lines, which PET-MAD had helped to choose. On a line, one of the etchant's atoms was held near points 0.2 Å apart while the rest relaxed roughly, and was then let go. Saddles were sought freely from the humps of any line that ended as asked. Of 5 starts, 1 gave the step's new bonds with no other change, and 4 took the etchant to another atom or bond. That gave no whole path that could be used.", "zero_point_terms": "They are harmonic, from the vibrations of 11 atoms at and around the reacting bonds, with all the others held. DFT's are from central differences of 0.03 Å, which soften the turning of an X–H, so that a free H₂'s or HF's reads up to about 200i cm⁻¹. "}, "known_errors": ["For five abstractions of H from silanes and germane by H or Br atoms in the gas, whose measured activation energies are 0.03 to 0.22 eV, r²SCAN+rVV10 and HSE06-D3(BJ) gave no barrier, and CCSD(T) on r²SCAN+rVV10's paths was 67% too low, so all missed our mark. The highest step of one atom's removal didn't predict the measured activation energies of eight whole etches of Si and SiO₂, and missed our mark. Three of those, all by halogens or their atoms, had a stage for which no path to a stable product was found, and the other five were off by 0.8 eV on average (about 80%). These checks, and any counts of repeated searches, are from calculations in our DFT code, another code. The quickest 26 of 28 steps that were searched afresh in both codes had the same sort of outcome, though in one a search found only a part of the path. Their r²SCAN+rVV10 barriers and other energies differed by a mean 0.018 eV (under 2%), and by at most 0.05 eV but for two reaction energies (0.13 and 0.28 eV), whose searches probably found different products. The other 2 weren't compared.", "In a random 44 steps with a whole barrier, a harder search from another seed moved that by a mean 0.04 eV (3%), and lowered no highest saddle by over 0.05 eV, but in two it found only a barrier 0.3 or 0.5 eV (5 or 48%) higher. Of eight with a partial or stray path, it lowered one by 1.05 eV (75% of those barriers' mean). Of 11 with no barrier, it gave a saddle in one. ", "Energies are electronic ones, extrapolated to no smearing, with no zero-point, thermal or entropy terms and no spin–orbit coupling. They hold for this slab and coverage, and the slab's size wasn't varied for this case.", "So the lack of a path doesn't show that this step is hard."], "doubts": ["Semilocal DFT spreads an unpaired electron too widely, which usually lowers a radical's barriers, and can remove them.", "This is the flat monohydride, whereas a wafer that was last cleaned in HF is rougher and richer in H."], "reacting_bonds": {"mechanism_searched": "The radical binds to the reacting Si atom, and the bond parts. An attack on the bond's other atom is another step.", "where_the_product's_search_began": "directly", "bonds_to_form": ["Si49–H82"], "bonds_to_break": ["Si49–Si41"]}, "outcome": "No path for this step was found, so the barrier is unknown. The search ended thus: “The search with the potential found no path.” The product is the lowest that a separate search with the potential found, relaxed by DFT.", "values": [{"quantity": "barrier", "definition": "No path was found.", "eV": null}, {"quantity": "reaction energy", "definition": "The energy of the surface after the step less that of the reactants apart. It's negative where the step releases energy.", "eV": {"r²SCAN+rVV10": -1.54, "HSE06-D3(BJ)": -1.44, "rev-vdW-DF2": -1.59, "RPBE": -1.4}, "agreement": "The slab's 3 methods with dispersion agree on the sign, and span 0.15 eV, or 10% of r²SCAN+rVV10's value. RPBE, without dispersion, has the same sign as r²SCAN+rVV10.", "zero_point_term_to_add_eV": {"r²SCAN+rVV10": 0.2}}], "states": {"about": "All of these are r²SCAN+rVV10's, unless a key names another method. An atom's number is its place in the cell, and a bonded neighbour is any atom within about 1.3 times the sum of the covalent radii, which at a saddle can be a mere contact. Energies count from the surface before the step, with any arriving gas far away. Stiff vibrations are the harmonic ones above 1300 cm⁻¹, of the atoms around the reacting bonds alone. An atom's moment is that within its Voronoi cell. A slab's gap and edges are those of the whole thin slab at its k-points, surface states and underside included, so they aren't the material's own. Those points omit Γ, so they can overstate even the slab's gap, and serve only to compare states. The dipole is the whole cell's, and is positive where its positive end is on top. Bader's charges are left out where their basins were doubtful, and on a slab with covalent bonds between like atoms, where their signs can mislead. Hirshfeld's are on another scale, and are usually several times smaller. ", "in_order": [{"state": "the surface before the step", "is": "a minimum", "lengths_Å": {"Si49–Si41": 2.34}, "stiff_vibrations_per_cm": [2151, 2157, 2176], "bonded_neighbours_Å": {"Si41": "Si50 2.33, Si37 2.33, Si49 2.34, Si34 2.39", "Si49": "H73 1.49, O81 1.64, Si41 2.34, Si52 2.41"}, "hirshfeld_charges_e": {"Si41": -0.01, "Si49": 0.24}, "gap_eV": {"r²SCAN+rVV10": 1.86, "HSE06-D3(BJ)": 2.29}, "band_edges_from_the_vacuum_eV": {"r²SCAN+rVV10": {"highest_filled": -5.35, "lowest_empty": -3.49}, "HSE06-D3(BJ)": {"highest_filled": -5.6, "lowest_empty": -3.31}}, "dipole_e_Å": 0.01}, {"state": "the arriving gas", "is": "an atom of H", "bonded_neighbours_Å": {"H82": "none"}, "hirshfeld_charges_e": {"H82": 0.0}, "moments_muB": {"molecule": 1.0, "H82": 1.0}}, {"state": "the surface after the step", "is": "a minimum", "energy_eV": -1.54, "lengths_Å": {"Si49–H82": 1.48, "Si49–Si41": 3.52}, "stiff_vibrations_per_cm": [2142, 2159, 2170, 2207], "bonded_neighbours_Å": {"Si41": "Si37 2.32, Si50 2.33, Si34 2.34", "Si49": "H82 1.48, H73 1.49, O81 1.66, Si52 2.36", "H82": "Si49 1.48"}, "hirshfeld_charges_e": {"Si41": 0.04, "Si49": 0.29, "H82": -0.08}, "moments_muB": {"cell": 1.0, "Si41": 0.59}, "gap_eV": {"r²SCAN+rVV10": 0.99, "HSE06-D3(BJ)": 1.34}, "band_edges_from_the_vacuum_eV": {"r²SCAN+rVV10": {"highest_filled": -4.81, "lowest_empty": -3.82}, "HSE06-D3(BJ)": {"highest_filled": -4.99, "lowest_empty": -3.66}}, "dipole_e_Å": 0.05}]}, "structures": {"about": "Positions in Å of the reacting groups and the atoms that hold them, with the vacuum along +z. The minima and saddles are r²SCAN+rVV10's. The slab is periodic in its plane, so two bonded atoms may be printed a cell apart.", "the surface before the step": "Si34 2.73 8.13 12.50; Si37 5.47 5.43 12.22; Si41 4.23 6.74 13.71; Si49 3.58 5.10 15.25; Si50 6.00 7.66 14.92; Si52 5.04 3.20 14.99; H73 3.69 5.60 16.65; O81 2.00 4.74 14.99", "the surface after the step": "Si34 2.71 8.18 12.45; Si37 5.41 5.41 12.25; Si41 4.22 6.85 13.63; Si49 3.47 4.31 15.96; Si50 5.95 7.66 14.95; Si52 5.17 2.96 15.04; H73 2.76 3.48 16.98; O81 2.36 4.80 14.83; H82 3.99 5.52 16.63"}, "run_times": ["relaxations with the learned potential PET-MAD and D3(BJ) (81 atoms): 64 s on 8 vCPUs (AMD EPYC).", "search for the step's paths with the learned potential PET-MAD and D3(BJ), 2 runs (82 atoms): 216 to 5,138 s each on 16 vCPUs (AMD EPYC).", "starts for a second search with the learned potential PET-MAD and D3(BJ), 2 runs (82 atoms): 109 to 125 s each on 8 vCPUs (AMD EPYC).", "searches for saddles and their ends with a learned potential, and not DFT, 2 runs (82 atoms): 19 to 96 s each on one shared H100.", "search for the lowest product with the learned potential PET-MAD and D3(BJ) (82 atoms): 171 s on 16 vCPUs (AMD EPYC).", "single points of a molecule or a capped cluster in HSE06-D3(BJ), ωB97M-V, r²SCAN+rVV10, in a triple-zeta basis, in PySCF, 3 runs (1 to 18 atoms): 7 to 270 s each on 8 vCPUs (Intel Xeon).", "CCSD(T) of a molecule or a capped cluster in a triple-zeta basis, with MP2 in a quadruple-zeta one, in PySCF, 2 runs (1 to 17 atoms): 4 to 149 s each on 8 vCPUs (AMD EPYC, Intel Xeon).", "CCSD(T) of a molecule or a capped cluster in a triple-zeta basis, with MP2 in a quadruple-zeta one, in PySCF (18 atoms): 551 s on 16 vCPUs (AMD EPYC).", "search for open lines to the bond with the learned potential PET-MAD and D3(BJ) (82 atoms): 252 s on 16 vCPUs (AMD EPYC).", "search for an intact product with the learned potential PET-MAD and D3(BJ) (82 atoms): 280 s on 16 vCPUs (AMD EPYC)."]}